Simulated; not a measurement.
{"formula": "FeOs2O8", "space_group": "P-3", "property": "relaxed structure and formation energy", "method": {"name": "r²SCAN+rVV10", "program": "dft", "known_error": "On layered crystals in our tests, it missed measured formation enthalpies by 0.08 eV per atom and volumes by 1.9% on average. Its competing phases and elements may have used any of our builds. Put on one zero, their energies agreed within 0.13 meV per atom in nine of ten, but about one magnetic run in fifty ended in another state."}, "notes": ["A learned potential took the relaxation's first steps, and DFT finished it. No distortion of lower symmetry was looked for, except any that an order of spins or orbitals brings, so the crystal may be unstable against one.", "The values with spin–orbit coupling rest on a further run, with no atom moved and the spins started along c. All the others leave it out.", "The hull is built from a list of measured and predicted phases of these elements, in the same method. Most of those were relaxed by a learned potential and then loosely by DFT, which in a few left the potential's cell as it was.", "In our tests the cohesive energies of 22 transition metals missed by 0.4 eV per atom on average, and a compound carries its elements' errors in proportion.", "The states at the Fermi level are averaged over about 0.1 eV.", "A label such as O1 counts that element's sites, in the structure's order.", "Our list of phases has no other structure of this formula, so none was compared.", "Without a U, r²SCAN+rVV10 can turn an insulating oxide or halide with moments into a metal.", "The magnetic orders were compared without spin–orbit coupling, which is strong on Os, and can change which is lowest.", "r²SCAN+rVV10 can give a metal moments that are too large, or that the real one lacks, and can choose the wrong order."], "caution": "Some of these results are doubtful; see the notes after them.", "values": {"formation_energy_eV_per_atom": -1.061, "energy_above_hull_meV_per_atom": 164, "cohesive_energy_eV_per_atom": 5.14, "band_gap_eV": 0.0, "states_at_fermi_level_per_eV_per_atom": 0.45, "unenhanced_sommerfeld_coefficient_mJ_per_K2_per_mol_of_atoms": 1.07, "density_g_per_cm3": 5.85, "volume_Å3_per_atom": 14.57, "magnetic_order": "ferrimagnetic", "kind_of_order_is_decided_in_this_method": false, "net_moment_μB_per_formula_unit": 2.0, "formation_energy_with_spin_orbit_eV_per_atom": -1.062, "band_gap_with_spin_orbit_eV": 0.0, "states_at_fermi_level_with_spin_orbit_per_eV_per_atom": 0.4, "dimensions_of_bonding": 2, "is_polar": false, "nearest_neighbours_Å": {"Os–O": 1.71, "Fe–O": 1.98}, "neighbours": {"Fe": "6 O at 1.98 Å [FeO₆ octahedron]", "Os": "4 O (1 at 1.71 and 3 at 1.77 Å) [OsO₄ tetrahedron, angles 106 to 113°]", "O1": "1 Os at 1.71 Å", "O2": "1 Os at 1.77 Å and 1 Fe at 1.98 Å (Os–O–Fe 137°)"}, "shortest_distances_of_other_pairs_Å": {"Fe–Os": 3.49}, "lowest_mixture_of_other_formulas": [{"formula": "FeOsO4", "space_group": "Cmmm", "share_of_atoms": 0.545, "formation_energy_eV_per_atom": -1.394, "structure_is_from": "our own calculations"}, {"formula": "OsO4", "space_group": "C2/c", "share_of_atoms": 0.455, "formation_energy_eV_per_atom": -1.022, "structure_is_from": "the Materials Project"}], "energy_above_that_mixture_meV_per_atom": 164}, "structure": {"cell": {"a": 5.144, "c": 6.994}, "sites": [["Fe", "1a", 0, 0, 0], ["Os", "2d", "1/3", "2/3", 0.2627], ["O", "2d", "1/3", "2/3", 0.5069], ["O", "6g", 0.0397, 0.3302, 0.1658]], "relaxed_in": "r²SCAN+rVV10", "before_relaxation": {"source": "a calculated one, made by putting other elements into a structure from the Materials Project or the Crystallography Open Database and relaxing it with the learned potential PET-OMat", "space_group": "P-3", "cell": {"a": 5.589, "c": 7.551}, "sites": [["Fe", "1a", 0, 0, 0], ["Os", "2d", "1/3", "2/3", 0.2501], ["O", "2d", "1/3", "2/3", 0.4796], ["O", "6g", 0.0876, 0.3388, 0.1645]]}}, "notes_on_the_results": {"notes": ["Through its 6 O, Fe shares corners with 6 Os. Through its 4 O, Os shares corners with 3 Fe.", "The strongest bonds, judged by their lengths, form layers, and the shortest contact between those is O–O at 2.97 Å.", "The formation energy is relative to ferromagnetic bcc Fe, hcp Os and O₂ molecules.", "The magnetic order is undecided, since the lowest states are too close to rank with confidence."]}, "run_times": {"relaxation_and_ground_state": ["r²SCAN+rVV10 single point, 2 runs (11 atoms, spin-polarised): 10 s (4×4×4 k-mesh) and 16 s (144 k-points, light settings) on 16 vCPUs.", "r²SCAN+rVV10 relaxation (11 atoms, 192 k-points, spin-polarised, 9 steps): 5 s on one H100 GPU.", "r²SCAN+rVV10 relaxation, 4 runs (11 atoms, spin-polarised): from 15 s (294 k-points, 5 steps) to 32 s (600 k-points, 2 steps) on 16 vCPUs, summing to 83 s.", "r²SCAN+rVV10 single point, 2 runs (11 atoms, 192 k-points, light settings): 8 s and 9 s (spin-polarised) on 4 vCPUs.", "r²SCAN+rVV10 single point, 19 runs (spin-polarised, light settings): from 3 s (11 atoms, 192 k-points) to 44 s (22 atoms, 96 k-points) on 16 vCPUs, summing to 3.9 min.", "r²SCAN+rVV10 single point (44 atoms, 48 k-points, spin-polarised, light settings): 4 s on one H100 GPU.", "r²SCAN+rVV10 single point with band energies (11 atoms, 648 k-points, bands at 266 k-points, spin-polarised): 3 s on one H100 GPU.", "r²SCAN+rVV10 single point with band energies (11 atoms, 648 k-points, bands at 29 k-points, spin-polarised): 12 s on 16 vCPUs (AMD EPYC).", "r²SCAN+rVV10 single point with density of states (11 atoms, 144 k-points, 1,152-point k-mesh for the density of states, spin-polarised): 27 s on 4 vCPUs (AMD EPYC).", "r²SCAN+rVV10+SOC single point with density of states (11 atoms, 144 k-points, 1,152-point k-mesh for the density of states): 31 s on 16 vCPUs (AMD EPYC).", "Together these used 1.8 vCPU-hours and 13 s of an H100."]}}